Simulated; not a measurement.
{"formula": "Ir2Cu", "space_group": "P-3m1", "property": "plasma frequency and Fermi velocity", "method": {"name": "r²SCAN", "program": "The DFT code and BoltzTraP2 26.3.1", "known_error": "In our tests on 28 metals, its plasma frequencies missed the measured ones by 13% in the median and were mostly too high, most of all in the magnets Fe and FeSn, at 1.7 and 2.6 times the measured."}, "notes": ["BoltzTraP2 interpolated the bands from 1429 irreducible k-points. The sums over the Fermi surface are at 300 K, without spin–orbit coupling. The plasma frequency is Drude's, unscreened. All electrons are taken to have one mean free path λ, which isn't calculated. Correlations that make electrons heavier are left out."], "values": {"plasma_frequency_eV": 7.47, "rms_fermi_velocity_1e5_m_per_s": 6.53, "resistivity_times_mean_free_path_1e-16_ohm_m2": 6.02, "lowest_plasma_frequency_eV": 7.05, "highest_plasma_frequency_eV": 7.67, "resistivity_times_mean_free_path_along_best_axis_1e-16_ohm_m2": 5.8, "resistivity_times_mean_free_path_along_worst_axis_1e-16_ohm_m2": 6.52}, "structure": {"cell": {"a": 2.693, "c": 6.442}, "sites": [["Ir", "2d", "1/3", "2/3", 0.3303], ["Cu", "1a", 0, 0, 0]], "relaxed_in": "r²SCAN", "starting_structure": "a calculated one from the Alexandria database"}, "ground_state": {"method": "r²SCAN", "program": "dft", "energy_above_hull_meV_per_atom": 63, "magnetic_order": "none"}, "notes_on_the_results": {"notes": ["The plasma frequency is 7.67 eV in the ab plane and 7.05 along c, with a root mean square of 7.47. On their own k-mesh, these sums have 0.68 states per eV and atom at the Fermi level.", "The resistivity times λ is 5.80 × 10⁻¹⁶ Ω m² in the ab plane and 6.52 along c, with a harmonic mean of 6.02."]}, "run_times": {"this_property": ["r²SCAN single point with band energies, 5 runs (3 atoms, 1,125 k-points): from 7 s (bands at 204 k-points) to 16 s (bands at 1,429 k-points) on 4 vCPUs (Intel Xeon), summing to 50 s.", "BoltzTraP2, band interpolation and Boltzmann transport, 3 runs (3 atoms, 6 bands): from 15 s (204 irreducible k-points) to 21 s (1,429 irreducible k-points) on 4 vCPUs (Intel Xeon), summing to 51 s.", "Together these used 6.7 vCPU-minutes."]}}